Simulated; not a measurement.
{"property": "capture of carriers at a defect's level", "host": "α-Al₂O₃", "formula": "Al2O3", "space_group": "R-3c", "defect": "Cl on a site of O next to Y on a site of Al", "symbol": "Cl_O–Y_Al", "level": "(+2/+1)", "series": ["Capture at the levels of Cl_O–Y_Al in α-Al₂O₃", "Capture at the (+2/+1) level of Cl_O in α-Al₂O₃, alone and with a neighbouring defect", "Capture at the (+2/+1) level of Y_Al in α-Al₂O₃, alone and with a neighbouring defect"], "method": "Every value is calculated by DFT, and not measured, in our plane-wave PAW DFT code. Each is under its method's name: the screened hybrid HSE06; DD-r²SCAN, which is r²SCAN with a share of 1/ε∞ = 0.322 of unscreened exact exchange; the middle-range hybrid HISS; or plain r²SCAN, whose gap is too narrow. The cell has 190 sites, on r²SCAN's lattice, with one mean-value k-point and smooth cutoffs centred on 510 eV (HSE06 and HISS) and 540 eV (DD-r²SCAN and r²SCAN). Each charge's start came from a search of many sites, shapes and spins in r²SCAN and HSE06, on an earlier build. HSE06 relaxed those starts. To find two states that a downhill path joins, one charge's structure is then given the other charge and relaxed. Each method relaxed both states at those spins, and followed each along the line through the minima, with closed shells kept unpolarised. Lower electronic states were searched for at both minima's structures, and not at the other points. The points take a looser SCF tolerance than the default, which moved a test's energy by under 0.2 meV. Where the carrier leaves its orbital on the defect, the difference of the two curves is extended as a straight line. Levels have Kumagai and Oba's correction (Phys. Rev. B 89, 195205), and count from that method's own band edges. The ions beyond the cell are added, as a second vibration that a point charge displaces, to the relaxation energies, Huang–Rhys factors, light, barriers and cross-sections. Cross-sections follow Alkauskas, Yan and Van de Walle (Phys. Rev. B 90, 075202), on each method's anharmonic curves. All take HSE06's electron–phonon coupling with the bands within 26 meV of the edge, uncorrected for the cell's charge, and a point charge's Sommerfeld factor at HSE06's harmonic mean mass. That analysis is by our own code. There is no spin–orbit coupling, dispersion term, vibrational entropy or narrowing of the gap by vibrations.", "lab_check": {"result": "This kind missed most of the marks that were set before it was compared with measurements. Only its levels passed. The figures are HSE06's, mostly for Si, Ge and GaN, and no gate oxide or silicon nitride was checked.", "levels": "Passed in HSE06 and DD-r²SCAN, and missed in the other two. 55 of 57 were found, and missed by 0.13 eV on average (10% of the gap), and by up to 0.67. DD-r²SCAN's missed by 0.13, HISS's by 0.18 and r²SCAN's by 0.28. Differences within a host missed by 0.14 eV, which is 90% of their mean size, though those over 0.2 eV had the right sign in 93% of pairs. The only three in oxides (Ga₂O₃ and ZnO) were all about 0.4 eV too shallow (34 to 71% of their depth). HSE06's gaps of GaN and AlN are 8% too narrow, and the other hybrids' 5 to 16% too wide. Oxides' gaps may be further off.", "relaxation_energies": "Missed. 20 were too large by 0.17 eV on average (53% of the measured mean), as an offset and not a factor, and the other hybrids' were larger still. In GaN about 0.07 eV of that comes from how the measured ones are defined. Changes within a host were good to 28%, and those over 0.1 eV had the right sign in 96% of pairs. Ten phonon energies were 37% too low, largely as they leave out the ions beyond the cell.", "light": "Missed. All 16 energies were too low, by 0.45 eV on average (17%; DD-r²SCAN's missed by 12% and HISS's by 11%) and by up to 1.3 in ZnO, though changes over 0.2 eV within a host all had the right sign. Ten widths in GaN were within 11% on average, but their order was unreliable.", "cross_sections": "Missed badly. 30 of 44 got a value. The 16 that release under three times their relaxation energy were off by a median factor of 10, and by up to 10⁵. The other 14 were off by a median factor of about 6,000, and by up to 10¹⁰ or more, nearly all too low, as were all 7 at attractive centres.", "barriers": "Missed. The cross-sections' own had a value for only 11, which missed by 0.02 eV on average, or as much as their size. Of the 16 classical barriers on the curves, 8 were under 0.1 eV, and the rest were 0.12 to 2.3 eV. So a high barrier or a small cross-section here doesn't show that the real capture is slow."}, "known_error": "A random sample, of 69 levels of 25 defects, was repeated in HSE06 in a cell about twice as large, at one k-point. In gaps over 2 eV the levels moved by 0.3% of the gap on average, the relaxation energies by 1.5% of their mean and the barriers by 5% of theirs. In narrower gaps those were 1.3%, 7% and 27%, the last mostly in a few cases. Cross-sections typically moved under twofold, but at worst by over 10⁵ (in Ge). By the later, fuller set of those repeats, about one in nine distances between the minima, and one in seven Huang–Rhys factors, moved by 10% or more. Searching 26 crossings in all coordinates changed their barriers by about 20% of their mean, and lowered 5 by over 0.1 eV. In a small cell, VASP's HSE06 repeated 172 sums of the two relaxation energies to 0.3% of their mean in the wider gaps, and to 0.5% in the narrower. In one more it ended in another electronic state, and was 55% higher. A barrier that rests on an extended curve is rough. Searching 61 defects again, with three times the random moves, found a lower state at 7 of their 183 stable charges (4%).", "definitions": "Q is the mass-weighted distance along the straight line from the higher charge's minimum (x = 0) to the lower's (x = 1). A charge's relaxation energy is its energy at the other's structure above its own minimum. Its phonon energy is from the cell's curvature along Q about that minimum, and its Huang–Rhys factor counts the phonons in its relaxation. A barrier on the curves is the least classical energy at which the two states meet, with the carrier at its band's edge. Tunnelling or a crossing off the line can make a real activation energy far lower, and a repulsive centre's field adds to it. Marcus's is (released − λ)²/4λ, for the mean relaxation energy λ, where the two are within twofold. A capture is inverted if it releases more than the final charge's relaxation energy. Light's energies are vertical ones, between the level and that band's edge. They're given where they lie in the gap and both charges keep the carrier on the defect, and don't show that it glows. A width is at half height, for a Gaussian. It takes one vibration along the line for all those in the cell, and so is narrower than they would give wherever soft and stiff ones both take part. A cross-section is for direct capture by many phonons alone, into one final structure, and is the coefficient over √(3kT/m), with the density-of-states mass. It leaves out capture through excited or hydrogen-like states, other vibrations, Auger capture and light, so a real one can be far larger. The carrier is taken to be in its band, though many oxides trap holes by themselves. A host's atom between the sites, with an empty site beside it, has sometimes just swung aside by about 1 Å, with its bonds whole. A small v is a vacancy.", "notes_with_values_in_HSE06_unless_they_name_another_method": ["Some of these results are doubtful; see the notes after them."], "band_gap_eV": {"HSE06": 8.11, "DD-r²SCAN": 10.15, "HISS": 9.45, "r²SCAN": 7.15}, "level_above_valence_band_eV": {"HSE06": 0.29, "DD-r²SCAN": 1.31, "HISS": 0.77, "r²SCAN": -0.3}, "distance_between_the_minima_u½Å": {"HSE06": 2.13, "DD-r²SCAN": 2.29, "HISS": 2.27, "r²SCAN": 1.8}, "longest_move_of_an_atom_Å": {"HSE06": 0.21, "DD-r²SCAN": 0.22, "HISS": 0.22, "r²SCAN": 0.17}, "part_of_each_relaxation_energy_from_ions_beyond_the_cell_eV": 0.39, "states": [{"charge": 2, "net_spin_μB": 1, "structure_in_HSE06": "One Y lies 0.58 Å from a 6-fold site of Al, with 9 O at 2.07 to 3.01 Å and 1 Cl at 2.55 Å. One Cl lies on a 4-fold site of O, with 3 Al at 2.15 to 2.25 Å, 1 Y at 2.55 Å and 6 O at 2.69 to 2.77 Å. Those two atoms are 2.55 Å apart.", "relaxation_is_a_rough_one_from_an_extended_curve_in": "HSE06, DD-r²SCAN, HISS and r²SCAN", "relaxation_energy_eV": {"HSE06": 1.41, "DD-r²SCAN": 1.72, "HISS": 1.68, "r²SCAN": 0.54}, "phonon_energy_meV": {"HSE06": 44, "DD-r²SCAN": 48, "HISS": 48, "r²SCAN": 33}, "Huang_Rhys_factor": {"HSE06": 26.0, "DD-r²SCAN": 31.0, "HISS": 30.0, "r²SCAN": 8.1}}, {"charge": 1, "net_spin_μB": 0, "structure_in_HSE06": "One Y lies 0.58 Å from a 6-fold site of Al, with 9 O at 2.01 to 3.00 Å and 1 Cl at 2.54 Å. One Cl lies on a 4-fold site of O, with 3 Al at 2.14 to 2.25 Å, 1 Y at 2.54 Å and 6 O at 2.69 to 2.76 Å. Those two atoms are 2.54 Å apart.", "relaxation_energy_eV": {"HSE06": 1.72, "DD-r²SCAN": 1.95, "HISS": 1.95, "r²SCAN": 1.31}, "phonon_energy_meV": {"HSE06": 54, "DD-r²SCAN": 55, "HISS": 55, "r²SCAN": 52}, "Huang_Rhys_factor": {"HSE06": 28.0, "DD-r²SCAN": 32.0, "HISS": 32.0, "r²SCAN": 21.0}}], "electron_capture": {"reaction": "Cl_O–Y_Al(+2) + e⁻ → Cl_O–Y_Al(+1)", "centre": "attractive", "energy_released_eV": {"HSE06": 7.82, "DD-r²SCAN": 8.84, "HISS": 8.68, "r²SCAN": 7.46}, "barrier_on_the_curves_eV": {"HSE06": "over 2.5", "DD-r²SCAN": "over 2.5", "HISS": "over 2.5", "r²SCAN": "over 2.5"}, "Marcus's_barrier_eV": {"HSE06": "over 2.5", "DD-r²SCAN": "over 2.5", "HISS": "over 2.5"}, "emitted_light_eV": {"HSE06": 6.1, "DD-r²SCAN": 6.89, "HISS": 6.73, "r²SCAN": 6.14}, "its_width_at_0_K_eV": {"HSE06": 0.77, "DD-r²SCAN": 0.79, "HISS": 0.8, "r²SCAN": 0.75}, "doubts_on_the_cross_section": "In HSE06 the capture releases over three times its relaxation energy, where one vibration gives far too little, and other routes usually take over. An attractive centre often captures much faster through its hydrogen-like states.", "direct_multiphonon_cross_section_at_300_K_cm²": {"HSE06": "under 1e-24", "DD-r²SCAN": "under 1e-24", "HISS": "under 1e-24", "r²SCAN": "under 1e-24"}, "in_HSE06": {"coupling_eV_per_u½Å": 0.027, "coupling_taken_at": "Cl_O–Y_Al(+2)", "Sommerfeld_factor_at_300_K": 20.0}}, "hole_capture": {"reaction": "Cl_O–Y_Al(+1) + h⁺ → Cl_O–Y_Al(+2)", "centre": "repulsive", "energy_released_eV": {"HSE06": 0.29, "DD-r²SCAN": 1.31, "HISS": 0.77, "r²SCAN": -0.3}, "barrier_rests_on_an_extended_curve_in": "HSE06 and DD-r²SCAN", "barrier_on_the_curves_eV": {"DD-r²SCAN": 0.03}, "Marcus's_barrier_eV": {"HSE06": 0.26, "DD-r²SCAN": 0.04, "HISS": 0.15}, "absorbed_light_that_frees_the_carrier_eV": {"HSE06": 2.02, "DD-r²SCAN": 3.26, "HISS": 2.71, "r²SCAN": 1.01}, "direct_multiphonon_cross_section_at_300_K_cm²": {"HSE06": 3e-22, "DD-r²SCAN": 5.7e-19, "HISS": 1.1e-20, "r²SCAN": "under 1e-24"}, "its_range_among_the_hybrids_in_decades": 3.3, "in_HSE06": {"coupling_eV_per_u½Å": 0.0093, "coupling_taken_at": "Cl_O–Y_Al(+2)", "Sommerfeld_factor_at_300_K": 0.0013, "coefficient_at_300_K_cm³_per_s": 2.4e-15, "cross_section_cm²": {"150 K": 2.8e-24, "450 K": 4.7e-21}, "its_activation_energy_near_300_K_eV": 0.18}}, "agreement_between_methods": {"the_level_lies": {"in the gap's lower half": "HSE06, DD-r²SCAN and HISS", "outside the gap": "r²SCAN"}, "the_lower_barrier_on_the_curves_is": {"the hole's": "HSE06, DD-r²SCAN, HISS and r²SCAN"}, "the_electron's_capture_is": {"inverted": "HSE06, DD-r²SCAN, HISS and r²SCAN"}, "the_hole's_capture_is": {"not inverted": "HSE06, DD-r²SCAN, HISS and r²SCAN"}, "range_of_λ_among_the_hybrids_as_percent_of_its_mean": 16}, "atoms_in_HSE06": {"orbital_that_takes_the_carrier": "By Löwdin's projections at x = 0.5 and one k-point, which can make like atoms differ, it has 48% on O7 (mostly p), 20% on O3 (mostly p) and 8% on O8 (mostly p), and 18% on the half of the atoms that is furthest from the defect.", "bonds_and_near_distances_that_change_most_Å_from_+2_to_+1": ["O7–Al4 2.364 → 1.987", "O7–Al6 1.928 → 1.804", "Al4–O5 1.793 → 1.909", "O3–O7 2.20 → 2.31", "Al5–O9 1.868 → 1.973", "O6–Y1 3.006 → 2.912", "O3–Y1 2.087 → 2.011"], "columns": "atom | place at x = 0, in Å from the defect's middle | move to x = 1, in Å | moments at x = 0 and 1, in μB | Bader charges likewise", "nearest_atoms": ["Y1 | -0.88 0.01 -0.92 | 0.08 0.01 -0.02 | 0.01 0.00 | 2.20 2.19", "Cl1 | 0.88 -0.01 0.92 | 0.02 0.01 0.02 | 0.00 0.00 | -0.87 -0.88", "O1 | 0.18 -1.74 -1.22 | 0.01 -0.03 0.00 | 0.00 0.00 | -1.64 -1.64", "O2 | 0.40 1.61 -1.28 | 0.02 0.04 0.00 | 0.00 0.00 | -1.64 -1.65", "O3 | -2.93 0.18 -1.27 | 0.14 -0.12 0.04 | 0.17 0.00 | -1.52 -1.64", "Al1 | 1.83 -1.64 1.95 | 0.00 0.00 0.00 | 0.00 0.00 | 2.58 2.57", "Al2 | 1.89 1.62 -0.06 | 0.01 0.01 0.00 | 0.00 0.00 | 2.58 2.58", "Al3 | -0.85 -0.07 2.35 | -0.01 0.01 -0.02 | 0.00 0.00 | 2.58 2.58", "O4 | -1.51 1.25 0.99 | 0.01 0.00 0.00 | 0.00 0.00 | -1.67 -1.67", "O5 | -1.38 1.39 -3.28 | -0.05 0.00 0.04 | 0.00 0.00 | -1.72 -1.71", "O6 | 0.92 -0.14 -3.32 | -0.02 0.01 0.02 | 0.00 0.00 | -1.72 -1.72", "Al4 | -3.07 1.37 -2.69 | -0.13 -0.03 0.16 | 0.01 0.00 | 2.58 2.59", "O7 | -4.74 1.40 -1.01 | 0.08 0.02 -0.17 | 0.62 0.00 | -1.15 -1.72", "Al5 | -5.55 -0.13 -0.29 | 0.05 0.10 -0.07 | 0.01 0.00 | 2.59 2.59", "Al6 | -5.53 2.79 -2.10 | 0.01 -0.03 0.06 | 0.01 0.00 | 2.59 2.59", "O8 | -6.22 1.23 0.96 | -0.01 0.00 0.01 | 0.08 0.00 | -1.66 -1.72", "O9 | -6.22 -1.33 0.97 | 0.00 0.03 -0.02 | 0.00 0.00 | -1.72 -1.72"]}, "curves_in_HSE06": {"columns": "x | Q in u½Å | the cell's energy in eV above its own minimum, of Cl_O–Y_Al(+2) | of Cl_O–Y_Al(+1). Brackets mark a point that the curve leaves out, as one charge's electrons are changing their state there or before it, and a dash one that wasn't obtained.", "points": ["-1.49 | -3.17 | 2.605 | 7.359", "-1.10 | -2.35 | 1.405 | 5.348", "-0.73 | -1.56 | 0.608 | 3.717", "-0.37 | -0.79 | 0.154 | 2.408", "0.00 | 0.00 | 0.000 | 1.329", "0.25 | 0.53 | 0.064 | 0.772", "0.50 | 1.07 | 0.242 | 0.356", "0.75 | 1.60 | (0.469) | 0.093", "1.00 | 2.13 | (0.599) | 0.000", "1.31 | 2.79 | (0.785) | 0.161", "1.59 | 3.39 | (1.241) | 0.630", "1.86 | 3.96 | (2.032) | 1.438", "2.11 | 4.50 | – | 2.650"]}, "host_crystal": {"primitive_cell_Å": ["-4.7596 0.0000 0.0000", "2.3798 -4.1219 0.0000", "-2.3798 1.3740 4.3321"], "supercell_matrix": [[-2, -3, -1], [0, 2, -1], [3, 0, -1]], "nearest_image_Å": 12.7, "means_over_directions_in_r²SCAN": {"optical_permittivity": 3.1, "static_permittivity": 10.1, "mean_longitudinal_optical_phonon_meV": 108}, "masses_of_one_band_and_valley_in_HSE06": {"electron": {"density_of_states": 0.38, "harmonic_mean": 0.38}, "hole": {"density_of_states": 2.1, "harmonic_mean": 0.9}}}, "notes_on_the_results": {"notes_with_values_in_HSE06_unless_they_name_another_method": ["In HSE06 the carrier changes its orbital on the defect between the minima. The curves keep to one orbital, so barriers beyond that change are less sure.", "In r²SCAN the level lies outside the gap, so one of the two charges would give up its carrier to a band."]}, "run_times": ["HSE06 relaxation and search for lower electronic states in our DFT code, 3 runs (190 atoms): 21 to 35 s each on one H100.", "HSE06 in our DFT code: both charges' relaxations, the points of both curves, and the searches for lower electronic states (190 atoms): 151 s on one H100.", "HSE06 relaxation of the perfect supercell, and band edges in the primitive cell, in our DFT code (190 atoms): 22 s on one H200.", "HSE06 electron–phonon couplings with the band edges in our DFT code (190 atoms): 72 s on one H100.", "DD-r²SCAN in our DFT code: both charges' relaxations, the points of both curves, and the searches for lower electronic states (190 atoms): 236 s on one H100.", "DD-r²SCAN relaxation of the perfect supercell, and band edges in the primitive cell, in our DFT code (190 atoms): 14 s on one H200.", "HISS in our DFT code: both charges' relaxations, the points of both curves, and the searches for lower electronic states (190 atoms): 251 s on one H100.", "HISS relaxation of the perfect supercell, and band edges in the primitive cell, in our DFT code (190 atoms): 28 s on one H200.", "r²SCAN in our DFT code: both charges' relaxations, the points of both curves, and the searches for lower electronic states (190 atoms): 642 s on 32 vCPUs (AMD EPYC 9755).", "r²SCAN relaxation of the perfect supercell, and band edges in the primitive cell, in our DFT code (190 atoms): 12 s on 32 vCPUs (AMD EPYC)."]}